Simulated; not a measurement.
{"formula": "CuZn2Ga8", "space_group": "P4/mmm", "property": "Bader charges", "method": {"name": "r²SCAN, with Bader's analysis of the density", "program": "our DFT code", "known_error": "In our tests on over 100 crystals, our DFT code's and VASP's mean charges of an element differed by 0.01 e in the median, and by about 0.3 e at most, in perchlorates, where our DFT code's match a calculation with all the electrons."}, "notes": ["Sites are numbered by element in the order of the structure's list, and are given only where an element's atoms differ by 0.05 e or more.", "A Bader charge is not an oxidation state: in a salt it's usually smaller, and in an alloy it also counts how the atoms share the space.", "Our own script averages the atoms' charges, and gives any maximum of the density on a bond between two like atoms of a non-metal or metalloid to those atoms.", "Electrons between the atoms, as in an electride, count as an atom's unless the density has a maximum there."], "structure": {"cell": {"a": 3.999, "c": 11.465}, "sites": [["Cu", "1a", 0, 0, 0], ["Zn", "2g", 0, 0, 0.3244], ["Ga", "2e", 0, 0.5, 0.5], ["Ga", "2h", 0.5, 0.5, 0.3081], ["Ga", "4i", 0, 0.5, 0.1342]], "relaxed_in": "r²SCAN", "starting_structure": "a calculated one from the Alexandria database"}, "values": {"mean_charges_e": {"Cu": -0.33, "Zn": 0.11, "Ga": 0.01}, "charges_of_unlike_sites_e": {"Ga1": -0.01, "Ga2": -0.08, "Ga3": 0.07}, "mean_basin_volumes_Å3": {"Cu": 14.5, "Zn": 15.2, "Ga": 17.3}}, "ground_state": {"method": "r²SCAN", "program": "our DFT code", "energy_above_hull_meV_per_atom": 123, "magnetic_order": "none"}, "run_times": {"this_property": ["Our DFT code, r²SCAN single point with Bader charges (11 atoms, 432 k-points): 28 s on 4 vCPUs (AMD EPYC)."]}}